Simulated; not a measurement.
{"formula": "BeSiN2", "space_group": "I-42d", "property": "Seebeck coefficient against doping and temperature", "of": {"carriers": "holes"}, "method": {"name": "Boltzmann equation at a constant relaxation time, on r²SCAN's bands with spin–orbit coupling", "program": "The DFT code and BoltzTraP2 26.3.1", "known_error": "In our only tests with gaps over 1 eV in r²SCAN, on three oxides and TiCoSb, whose gaps reach 2.2 eV, it fell short of all 14 measured coefficients, typically by a third."}, "notes": ["BoltzTraP2 interpolated the bands from 494 k-points that symmetry leaves distinct, and misses further points near the edges by about 1 meV.", "Each mass is that of one parabolic band with as many holes and the same conductivity or Seebeck coefficient.", "The values without an axis are for grains of all orientations side by side.", "While one sign of carrier conducts, the coefficient depends on how the relaxation time changes with energy, and not on its length. The second set of values has scattering in proportion to the density of states, which in doped crystals missed measurements by more, nearly always falling short, and sometimes had the wrong sign.", "Doping only moves the Fermi level in the static crystal's bands, which is crude at 10²¹ per cm³. Phonon drag and polarons are left out, and whether the crystal can be so doped or so heated isn't calculated.", "The remaining notes are on the crystal's structure and ground state.", "The gap in r²SCAN is typically 20 to 30% too narrow, by our tests."], "caution": "Some of these results are doubtful; see the notes after them.", "values": {"net_doping_per_cm3": [1e+18, 1e+19, 1e+20, 1e+21], "seebeck_coefficient_microvolt_per_K": {"300 K": [713, 515, 318, 135], "600 K": [795, 596, 399, 206], "900 K": [842, 643, 445, 250]}, "seebeck_coefficient_with_scattering_by_density_of_states_microvolt_per_K": {"300 K": [649, 452, 263, 104], "600 K": [750, 551, 355, 168], "900 K": [798, 600, 402, 210]}, "seebeck_coefficient_by_axis_microvolt_per_K": {"a": {"300 K": [714, 516, 319, 136], "600 K": [795, 597, 399, 207], "900 K": [841, 643, 445, 250]}, "c": {"300 K": [711, 512, 316, 134], "600 K": [793, 595, 397, 205], "900 K": [842, 644, 446, 251]}}, "conductivity_over_relaxation_time_1e18_per_ohm_m_s": {"300 K": [0.025, 0.25, 2.5, 24], "600 K": [0.023, 0.23, 2.3, 23], "900 K": [0.022, 0.22, 2.2, 21]}, "conductivity_over_relaxation_time_by_axis_1e18_per_ohm_m_s": {"a": {"300 K": [0.025, 0.25, 2.5, 24], "600 K": [0.023, 0.23, 2.3, 23], "900 K": [0.022, 0.22, 2.2, 22]}, "c": {"300 K": [0.025, 0.25, 2.5, 24], "600 K": [0.023, 0.23, 2.3, 22], "900 K": [0.022, 0.22, 2.2, 21]}}, "fermi_level_below_the_valence_band_top_eV": {"300 K": [-0.14, -0.08, -0.02, 0.06], "600 K": [-0.34, -0.23, -0.1, 0.03], "900 K": [-0.57, -0.39, -0.21, -0.02]}, "conductivity_mass_in_electron_masses": {"300 K": [1.1, 1.1, 1.1, 1.2], "600 K": [1.2, 1.2, 1.2, 1.2], "900 K": [1.3, 1.3, 1.3, 1.3]}, "seebeck_mass_in_electron_masses": {"300 K": [5.5, 5.5, 5.5, 5.3], "600 K": [5.2, 5.2, 5.2, 5.1], "900 K": [4.9, 4.9, 4.9, 4.9]}, "highest_power_factor_over_relaxation_time_1e10_W_per_m_K2_s": {"300 K": 44, "600 K": 97, "900 K": 130}, "doping_at_that_power_factor_per_cm3": {"300 K": 8e+20, "600 K": 1e+21, "900 K": 1e+21}, "seebeck_coefficient_at_that_power_factor_microvolt_per_K": {"300 K": 149, "600 K": 206, "900 K": 250}, "gap_of_these_bands_eV": 4.2}, "structure": {"cell": {"a": 4.051, "c": 8.116}, "sites": [["Be", "4a", 0, 0, 0], ["Si", "4b", 0, 0, 0.5], ["N", "8d", 0.2558, 0.25, 0.125]], "relaxed_in": "r²SCAN", "starting_structure": "a calculated one from the Alexandria database"}, "ground_state": {"method": "r²SCAN", "program": "dft", "energy_above_hull_meV_per_atom": 0, "magnetic_order": "none"}, "notes_on_the_results": {"notes": ["The bands have a gap of 4.20 eV, against a gap of 4.20 eV without spin–orbit coupling.", "Within 0.3 eV of their top, the valence bands have maxima at Γ (one valley, shared by 2 bands) and at Γ (one valley, 0.03 eV lower).", "The highest power factor is sought among the dopings of 10¹⁷ to 10²¹ per cm³ that give the coefficient the carriers' own sign, and leave the Fermi level within 0.5 eV of the gap. At 600 and 900 K it is still rising at one of those limits."]}, "run_times": {"this_property": ["r²SCAN+SOC single point with band energies, 3 runs (8 atoms, 128 k-points): from 6 s (bands at 66 k-points) to 11 s (bands at 211 k-points) on 16 vCPUs (AMD EPYC), summing to 27 s.", "BoltzTraP2, band interpolation and Boltzmann transport (8 atoms, 12 bands, 494 irreducible k-points): 10 s on 4 vCPUs (AMD EPYC).", "BoltzTraP2, band interpolation and search for valleys (8 atoms, 12 bands, 494 irreducible k-points): 7 s on 4 vCPUs (AMD EPYC).", "Together these used 8.3 vCPU-minutes."]}}